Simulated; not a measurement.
{"formula": "CsCuPuCl6", "space_group": "C2", "property": "relaxed structure and formation energy", "method": {"name": "r²SCAN+U+rVV10 (U = 3 eV on Cu)", "program": "dft", "known_error": "On oxides, oxysalts and halides of mono- and divalent Cu in our tests, each left out of the fit of its elements' energies, it missed measured formation enthalpies by 0.02 eV per atom on average."}, "notes": ["A learned potential took the relaxation's first steps, and DFT finished it. No distortion of lower symmetry was looked for, except any that an order of spins or orbitals brings, so the crystal may be unstable against one.", "The values with spin–orbit coupling rest on a further run, with no atom moved and the spins started along c. All the others leave it out. With Pa to Cm we haven't tested the coupling's effect on the formation energy against measurement, and it can differ much between functionals and between programs.", "The hull is built from a list of measured and predicted phases of these elements, in the same method. Most of those were relaxed by a learned potential and then loosely by DFT, which in a few left the potential's cell as it was.", "The energies of the metals with a U, and of O₂, F₂ and Cl₂, each have a shift that is fitted to measured formation enthalpies.", "The density takes Pu's mass number as 244.", "A label such as Cl1 counts that element's sites, in the structure's order.", "Our list of phases has no other structure of this formula, so none was compared.", "A partly filled 5f shell has several states in r²SCAN, and a calculation can end in one that is up to 0.1 eV per atom above the lowest, with another gap and another ranking of the magnetic orders.", "The moments on plutonium are the spins alone, without the orbital moment, which opposes the spin and is usually as large or larger. The real moments on plutonium, and their order, may be quite different, or they may vanish.", "Plutonium has no stable isotope, so this crystal is radioactive.", "r²SCAN+U+rVV10 can choose the wrong magnetic order, or give one to a crystal that really has none."], "caution": "Some of these results are doubtful; see the notes after them.", "structure": {"cell": {"a": 8.479, "b": 9.606, "c": 6.875, "beta": 106.13}, "sites": [["Cs", "2a", 0, 0, 0], ["Cu", "2b", 0, 0.189, 0.5], ["Pu", "2b", 0, 0.5283, 0.5], ["Cl", "4c", 0.0845, 0.3285, 0.7765], ["Cl", "4c", 0.1152, 0.698, 0.7908], ["Cl", "4c", 0.2016, 0.0171, 0.5396]], "relaxed_in": "r²SCAN+U+rVV10 (U = 3 eV on Cu)", "before_relaxation": {"source": "a calculated one from the Alexandria database", "space_group": "P312", "cell": {"a": 6.709, "c": 7.909}, "sites": [["Cs", "1a", 0, 0, 0], ["Cu", "1d", "1/3", "2/3", 0.5], ["Pu", "1f", "2/3", "1/3", 0.5], ["Cl", "6l", 0.013, 0.3746, 0.313]]}}, "values": {"formation_energy_eV_per_atom": -1.851, "energy_above_hull_meV_per_atom": 33, "band_gap_eV": 0.72, "gap_is_direct": false, "least_direct_gap_eV": 0.77, "density_g_per_cm3": 4.03, "volume_Å3_per_atom": 29.89, "magnetic_order": "ferromagnetic", "kind_of_order_is_decided_in_this_method": false, "net_moment_μB_per_formula_unit": 4.0, "formation_energy_with_spin_orbit_eV_per_atom": -1.862, "band_gap_with_spin_orbit_eV": 0.73, "dimensions_of_bonding": 3, "is_polar": true, "nearest_neighbours_Å": {"Cu–Cl": 2.27, "Pu–Cl": 2.55, "Cs–Cl": 3.5}, "neighbours": {"Cs": "12 Cl at 3.50 to 4.00 Å and 2 Cu at 3.89 Å", "Cu": "4 Cl (2 at 2.27 and 2 at 2.34 Å) and 1 Pu at 3.26 Å [CuCl₄, with angles of 90, 106, 108 and 124°]", "Pu": "6 Cl (2 at 2.55, 2 at 2.62 and 2 at 2.66 Å) and 1 Cu at 3.26 Å [PuCl₆ octahedron, angles 86 to 101°]", "Cl1": "1 Cu at 2.27 Å, 1 Pu at 2.66 Å and 2 Cs at 3.67 and 3.81 Å", "Cl2": "1 Pu at 2.55 Å and 2 Cs at 3.50 and 3.70 Å", "Cl3": "1 Cu at 2.34 Å, 1 Pu at 2.62 Å and 2 Cs at 3.63 and 4.00 Å"}, "lowest_mixture_of_other_formulas": [{"formula": "Cs2PuCl6", "space_group": "P-3m1", "share_of_atoms": 0.5, "formation_energy_eV_per_atom": -2.279, "structure_is_from": "the Materials Project"}, {"formula": "PuCl3", "space_group": "P6_3/m", "share_of_atoms": 0.222, "formation_energy_eV_per_atom": -2.43, "structure_is_from": "the Materials Project"}, {"formula": "Cu13Cl15", "space_group": "Cm", "share_of_atoms": 0.141, "formation_energy_eV_per_atom": -0.716, "structure_is_by_analogy": true}, {"formula": "CuCl2", "space_group": "C2/m", "share_of_atoms": 0.136, "formation_energy_eV_per_atom": -0.754, "structure_is_from": "the Materials Project"}], "energy_above_that_mixture_meV_per_atom": 33}, "notes_on_the_results": {"notes": ["The crystal's relaxation moved far from the starting structure.", "The crystal's relaxation began in space group P312 with 9 atoms in the primitive cell, and didn't keep that symmetry.", "Through its 4 Cl, Cu shares an edge with 1 Pu, and corners with 2 Pu. Through its 6 Cl, Pu shares an edge with 1 Cu, and corners with 2 Cu. That count leaves out Cs.", "The formation energy is relative to bcc Cs, Cu's fitted energy, distorted δ-Pu (not its usual form, antiferromagnetic in r²SCAN+rVV10, unlike the real metal) and Cl₂'s fitted energy.", "The magnetic order is undecided, since the lowest states are too close to rank with confidence.", "Occupations of the d shells' natural orbitals, out of 1 for each spin, with U = 3 eV on Cu: Cu, majority 1.00, 0.99 × 2, 0.98 × 2 and minority 1.00, 0.99 × 2, 0.96 × 2.", "The band gap is indirect, from Γ to a point near k = (0.44, 0, 0.27). Both edges of the gap belong to the majority spin. The least direct gap within one spin lies at a point near k = (0.48, 0, 0.08). r²SCAN puts the filled 5f levels of plutonium too high and the empty ones too low, so the real gap may be much wider than r²SCAN's, as it was by 1.5 to 2 eV in our tests of three dioxides. Here k is in the reciprocal axes of the conventional cell."]}, "run_times": {"relaxation_and_ground_state": ["The learned potential PET-OMat, first guess at the structure, which DFT may not use (9 atoms): 13 s on 4 vCPUs (AMD EPYC).", "r²SCAN+U+rVV10 single point, 10 runs (9 atoms, spin-polarised): from 52 s (50 k-points, light settings) to 4.8 min (32 k-points) on 4 vCPUs (Intel Xeon), summing to 22 min.", "r²SCAN+U+rVV10 single point, 15 runs (spin-polarised): from 22 s (18 atoms, 32 k-points, light settings) to 7.1 min (18 atoms, 168 k-points) on 16 vCPUs, summing to 30 min.", "r²SCAN+U+rVV10 relaxation, 5 runs (spin-polarised): from 97 s (9 atoms, 84 k-points, 2 steps) to 28 min (36 atoms, 18 k-points, 9 steps) on 16 vCPUs (Intel Xeon), summing to 67 min.", "r²SCAN+U+rVV10 relaxation, 2 runs (18 atoms, spin-polarised, 2 steps): 4.2 min (72 k-points) and 14 min (168 k-points) on 32 vCPUs (Intel Xeon).", "r²SCAN+U+rVV10 relaxation, with its SCF unconverged, 2 runs (18 atoms, spin-polarised): 6.3 min (72 k-points) and 23 min (168 k-points) on 16 vCPUs (Intel Xeon).", "r²SCAN+U+rVV10 search for the lowest filling of the orbitals (9 atoms, 12 k-points, spin-polarised, light settings): 90 s on 4 vCPUs (Intel Xeon).", "r²SCAN+U+rVV10 single point with band energies, 3 runs (9 atoms, spin-polarised): from 42 s (45 k-points, bands at 19 k-points) to 1.8 min (144 k-points, bands at 147 k-points) on 16 vCPUs (Intel Xeon), summing to 4.2 min.", "r²SCAN+U+rVV10+SOC single point with band energies (9 atoms, 45 k-points, bands at 19 k-points): 8.9 min on 16 vCPUs (Intel Xeon).", "Together these used 48 vCPU-hours."]}}